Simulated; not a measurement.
{"formula": "CeB2C2", "space_group": "P4/mbm", "property": "Bader charges", "method": {"name": "r²SCAN, with Bader's analysis of the density", "program": "our DFT code", "known_error": "In our tests on over 100 crystals, our DFT code's and VASP's mean charges of an element differed by 0.01 e in the median, and by about 0.3 e at most, in perchlorates, where our DFT code's match a calculation with all the electrons."}, "notes": ["A Bader charge is not an oxidation state: in a salt it's usually smaller, and in an alloy it also counts how the atoms share the space.", "Our own script averages the atoms' charges, and gives any maximum of the density on a bond between two like atoms of a non-metal or metalloid to those atoms.", "Electrons between the atoms, as in an electride, count as an atom's unless the density has a maximum there.", "The remaining notes are on the crystal's structure and ground state.", "r²SCAN leaves the 4f electron of trivalent Ce at the Fermi level, which can make an insulator a metal. A partly filled 4f shell has several states in r²SCAN, and a calculation can end in one that is up to 0.1 eV per atom above the lowest.", "r²SCAN can give a metal moments that are too large, or that the real one lacks, and can choose the wrong order."], "caution": "The crystal's structure or ground state is in some doubt; see the notes after the results.", "values": {"mean_charges_e": {"Ce": 1.67, "B": 1.71, "C": -2.54}, "mean_basin_volumes_Å3": {"Ce": 18.6, "B": 3.7, "C": 14.7}}, "structure": {"cell": {"a": 5.375, "c": 3.84}, "sites": [["Ce", "2a", 0, 0, 0], ["B", "4h", 0.1372, 0.6372, 0.5], ["C", "4h", 0.3385, 0.8385, 0.5]], "relaxed_in": "r²SCAN", "starting_structure": "a measured one from the Crystallography Open Database"}, "ground_state": {"method": "r²SCAN", "program": "our DFT code", "energy_above_hull_meV_per_atom": 0, "magnetic_order": "antiferromagnetic", "kind_of_order_is_decided_in_this_method": false}, "notes_on_the_results": {"notes": ["The remaining notes are on the crystal's structure and ground state.", "The magnetic order is undecided, since the lowest states are too close to rank with confidence."]}, "run_times": {"this_property": ["Our DFT code, r²SCAN single point with Bader charges (40 atoms, 256 k-points, spin-polarised): 13 min on 16 vCPUs (AMD EPYC)."]}}